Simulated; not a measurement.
{"step": "H2* → 2 H*", "covered_by": "Si*, 18 in the cell, or 15.6 a nm²", "face": "NiSi₂(111)", "about": "Part of a network of reactions for the thermal atomic layer deposition of NiSi2 on itself. The slab was cut from the crystal at rev-vdW-DF2's lattice (a = 5.437 Å), and is 10.9 Å thick, with its lowest 50% of atoms held and Si outermost. In rev-vdW-DF2 it had the lowest surface energy of 18 endings of 9 low-index faces that aren't polar, each in its smallest cell, at chemical potentials midway between those of the film's equilibria with its two neighbouring solids. In rev-vdW-DF2's tests of this slab with Cl, CO and an adatom, a finer k-mesh than the energies' moved an energy of adsorption by up to 0.02 eV (2.5%), a wider cell (where the site was the same) by 0.009 eV (1.1%), and more held layers by 0.01 eV (1.2%), where the percentages are of those energies' mean size.", "method": "Plane-wave PAW DFT in our DFT code. rev-vdW-DF2 made the structures and vibrations, from starts that learned potentials proposed, and r²SCAN+rVV10, optB88-vdW and RPBE are single points on those structures. optB88-vdW is close kin to rev-vdW-DF2, so their agreement shows little. RPBE has no dispersion, so it binds large fragments too weakly, to the slab and to each other. A star marks what is adsorbed. Energies are electronic, with no zero-point energy unless they say so. PET-MAD ran with D3 dispersion. The slab is Ni36Si72, with its lowest 54 atoms held, in a cell of 1.15 nm² by 30 Å, with a dipole correction. Its k-mesh is 2×2 shifted for structures and 3×3 shifted for energies, which are extrapolated from a Gaussian smearing of 0.2 eV. Each energy had a search for lower electronic states. rev-vdW-DF2's also tested for a magnet, and the other methods have spin only where it found one. In a bond or a structure the slab's atoms are marked (s) and the layer's (l), and z is from the slab's highest atom under the layer alone. Atoms count as bonded within 1.22 times the sum of their covalent radii plus 0.1 Å, and hollows of different stacking aren't told apart. Wavenumbers are with the slab held still, so by the reduced mass the stretch of a bond to one of its atoms is too low, by up to about half where that atom is much the lighter. The layer is held still too, so the stretch of a heavy atom's bond to one of its light atoms can be several times too low. The layer serves as the surface. Its atoms stay near their places in the lowest arrangement found in which all touch the slab, and none of the slab's moves by over about 1.8 Å. Each energy is taken against that layer alone. Whatever the equation names is added to the whole layer. Whether such a layer would form, or last at a process's temperature, isn't tested here. Each reactant and product is at its lowest found, in a cell of its own with the whole layer. But H2* was sought by landing the free molecule, so a lower form may lie behind a barrier. A path may pass through such a form, and the values still count from the given one.", "the_layer_alone_in_rev-vdW-DF2": {"copies_by_their_bonds": {"Si to 1 Ni and 3 Si": 9, "Si to 1 Si": 9}, "contacts_of_bonding_length_between_copies": {"Si–Si": 27}}, "search": "The learned potential PET-MAD began 18 scans and 40 guesses with the bonds half made, and refined the lowest. DFT tried 1 of its lowest paths, and a lower one may exist. Moves between sites are taken to be faster than the step.", "known_errors": ["Against 15 barriers of small molecules on Ru, Rh, Ir and NiAl, derived from measurements (three are those of functionals that match molecular beams, one of them RPBE), the mean absolute error was 0.41 eV (46% of the mean size) in rev-vdW-DF2, 0.50 (55%) in r²SCAN+rVV10, 0.35 (39%) in optB88-vdW and 0.16 (18%) in RPBE. On average rev-vdW-DF2 put the 7 from the gas 0.56 eV (77%) too low, the 5 splittings on the surface 0.29 eV (31%) too low and the 3 recombinations 0.28 eV (22%) too high. In rev-vdW-DF2, 29 differences between them of over 0.2 eV (0.87 on average) were 58% off, and 86% had the right sign. So rev-vdW-DF2 missed our pass mark (0.2 eV and 25%, with differences under 50% off and 85% right in sign). RPBE met it. Trends between faces are barely tested. No measured case had a halogen, a precursor or a large ligand, or was on Mo or a silicide.", "That check is of clean faces. Among spectators only two values were checked, water's binding among O on Ru and CO's barrier to burning among O on Rh (with 0.44 of a layer, against the measured 0.5), and the mean absolute error was 0.18 eV (20% of the mean size) in rev-vdW-DF2, 0.33 (37%) in r²SCAN+rVV10, 0.18 (21%) in optB88-vdW and 0.27 (30%) in RPBE. These are too few for a pass.", "A lower arrangement may exist. A fragment that is no step's reactant has seldom had such a start.", "Of 161 random states and tops on covered faces, a search twice as long from another seed found one lower by over 0.1 eV for 29 (18%), by 1.12 eV at most, and only a higher one for 25. It found one for 1 of the 2 that had none.", "In 14 random cases with no spin in the narrower cells, VASP's r²SCAN+rVV10 gave the saddles' heights over their two ends within 0.008 eV of this program's on average (1.0% of their mean size), and 0.04 eV at worst."], "outcome": "The top is a saddle that was converged on DFT's forces, with a negative curvature along its mode. DFT relaxations from its two sides gave the structures before and after it. Those could stop at 0.05 eV/Å, so either may be a shelf and no true minimum.", "top_above_the_reactants_eV": {"covered": {"rev-vdW-DF2": 0.96, "r²SCAN+rVV10": 0.98, "optB88-vdW": 1.0, "RPBE": 1.14, "range": "0.18 eV, 18% of their mean size (0.04 eV without RPBE)"}, "clean": {"rev-vdW-DF2": 0.8, "r²SCAN+rVV10": 0.79, "optB88-vdW": 0.83, "RPBE": 0.91}}, "top_above_the_free_molecule_eV": {"covered": {"rev-vdW-DF2": 0.92, "r²SCAN+rVV10": 0.94, "optB88-vdW": 0.95, "RPBE": 1.15, "range": "0.23 eV, 23% of their mean size (0.03 eV without RPBE)", "signs": "agree"}, "clean": {"rev-vdW-DF2": 0.75, "r²SCAN+rVV10": 0.74, "optB88-vdW": 0.76, "RPBE": 0.92}}, "top_above_the_products_eV": {"covered": {"rev-vdW-DF2": 1.21, "r²SCAN+rVV10": 1.31, "optB88-vdW": 1.28, "RPBE": 1.26, "range": "0.10 eV, 8% of their mean size (0.10 eV without RPBE)"}, "clean": {"rev-vdW-DF2": 1.32, "r²SCAN+rVV10": 1.58, "optB88-vdW": 1.36, "RPBE": 1.36}}, "reaction_energy_eV": {"covered": {"rev-vdW-DF2": -0.25, "r²SCAN+rVV10": -0.34, "optB88-vdW": -0.28, "RPBE": -0.13, "range": "0.21 eV, 84% of their mean size (0.09 eV without RPBE)", "signs": "agree"}, "clean": {"rev-vdW-DF2": -0.52, "r²SCAN+rVV10": -0.79, "optB88-vdW": -0.54, "RPBE": -0.45}}, "rise_of_the_top_from_the_clean_face_eV": {"rev-vdW-DF2": 0.17, "r²SCAN+rVV10": 0.2, "optB88-vdW": 0.18, "RPBE": 0.22, "range": "0.05 eV, 26% of their mean size (0.03 eV without RPBE)", "signs": "agree"}, "rates": {"about": "By transition-state theory, at kT/h over the highest in free energy of the top and the two sides, with no tunnelling, diffusion or count of equivalent paths. Where two fragments meet, a constant is per site, and is to be multiplied by both coverages. The adsorbate's atoms vibrate harmonically on a rigid slab, with imaginary modes and those under 50 cm⁻¹ raised to that, which understates the entropy of what is loosely bound. They leave out the layer's own vibrations and the entropy of its arrangements.", "°C": [200, 300, 400], "forward": {"rev-vdW-DF2_zero_point_change_to_the_top_eV": -0.03, "rev-vdW-DF2_prefactor_over_the_top_at_300_°C_per_s": "3.8e+09", "log10_rate_constant_per_s": {"rev-vdW-DF2": [-0.2, 1.4, 2.5], "r²SCAN+rVV10": [-0.3, 1.2, 2.4], "optB88-vdW": [-0.6, 1.0, 2.2], "RPBE": [-2.0, -0.2, 1.2], "range": [1.8, 1.6, 1.3], "range_without_RPBE": [0.4, 0.4, 0.3]}}, "backward": {"rev-vdW-DF2_zero_point_change_to_the_top_eV": -0.11, "rev-vdW-DF2_prefactor_over_the_top_at_300_°C_per_s": "7.9e+12", "log10_rate_constant_per_s": {"rev-vdW-DF2": [1.1, 3.2, 4.7], "r²SCAN+rVV10": [0.1, 2.3, 3.9], "optB88-vdW": [0.4, 2.6, 4.2], "RPBE": [0.6, 2.8, 4.3], "range": [1.0, 0.9, 0.8], "range_without_RPBE": [1.0, 0.9, 0.8]}}, "from_the_gas": {"about": "Of an ideal gas that is trapped at every collision, and then either leaves or takes this step, on 15 sites a nm².", "collisions_per_site_and_s_at_10_Pa": [57000.0, 52000.0, 48000.0], "log10_chance_per_collision": {"rev-vdW-DF2": [-11.2, -9.6, -8.4], "r²SCAN+rVV10": [-11.5, -9.8, -8.6], "optB88-vdW": [-11.5, -9.8, -8.6], "RPBE": [-13.6, -11.6, -10.1], "range": [2.4, 2.0, 1.7], "range_without_RPBE": [0.3, 0.2, 0.2]}}}, "in_rev-vdW-DF2": {"apart": {"H2*": "no bond to the slab", "H*": "H to 1 Si"}, "along_the_path": {"before": {"eV_against_the_top_on_the_structures_mesh": -0.94, "parting_H1–H2_Å": 0.75, "bonded": "no bond to the slab"}, "top": {"eV_against_the_top_on_the_structures_mesh": 0.0, "parting_H1–H2_Å": 1.08, "bonded": "H to 1 Si (×2)"}, "after": {"eV_against_the_top_on_the_structures_mesh": -1.3, "parting_H1–H2_Å": 3.46, "bonded": "H to 1 Si (×2)"}}, "at_the_top": {"bonds_to_the_slab_Å": {"H1–Si(l)": [1.75], "H2–Si(l)": [1.77]}, "bader_charge_e": -0.42, "bader_charges_e": {"H1": -0.25, "H2": -0.17}, "work_function_eV": {"the_layer_alone": 4.77, "with_it": 4.64}, "wavenumbers_cm-1": "1289i 398 701 906 950 1253", "structure_Å": "H1 0.00 0.00 3.96; H2 -1.08 0.02 3.84; Si(l) 1.27 0.13 2.76; Si(l) -2.27 0.17 2.54"}}, "run_times": ["a search for a fragment's layers with the learned potential PET-MAD (129 atoms): 3,088 s on 16 vCPUs (AMD EPYC).", "anneals by molecular dynamics, and relaxations with a learned potential, and not DFT (126 atoms): 99 s on one shared H100.", "relaxations with a learned potential, and not DFT (126 atoms): 1 s on one shared H100.", "rev-vdW-DF2 relaxation of a slab in our DFT code, 2 runs (126 atoms): 89 to 155 s each on 16 vCPUs (AMD EPYC, Intel Xeon).", "rev-vdW-DF2 single point on a slab in our DFT code, with a search for lower electronic states, 4 runs (126 to 128 atoms): 62 to 525 s each on 16 vCPUs (AMD EPYC, Intel Xeon).", "a search for a fragment's poses with the learned potential PET-MAD (128 atoms): 204 s on 16 vCPUs (AMD EPYC).", "a search for a step's saddles with the learned potential PET-MAD (128 atoms): 1,863 s on 16 vCPUs (Intel Xeon).", "rev-vdW-DF2 search for a saddle and its ends in our DFT code, with the learned potential PET-MAD choosing the steps (128 atoms): 2,185 s on 16 vCPUs (AMD EPYC).", "r²SCAN+rVV10 single point on a slab in our DFT code, with a search for lower electronic states, 2 runs (126 to 128 atoms): 371 to 443 s each on 16 vCPUs (Intel Xeon).", "optB88-vdW single point on a slab in our DFT code, with a search for lower electronic states, 2 runs (126 to 128 atoms): 75 to 143 s each on 16 vCPUs (AMD EPYC, Intel Xeon).", "RPBE single point on a slab in our DFT code, with a search for lower electronic states, 2 runs (126 to 128 atoms): 53 to 85 s each on 16 vCPUs (AMD EPYC, Intel Xeon).", "rev-vdW-DF2 force constants of an adsorbate by finite differences in our DFT code (128 atoms): 189 s on 16 vCPUs (AMD EPYC)."]}